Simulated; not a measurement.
{"step": "C2H2* → 2 CH*", "face": "Ti₅Si₃(0001)", "about": "Part of a network of reactions for the thermal atomic layer deposition of Ti5Si3 on itself. The slab was cut from the crystal at rev-vdW-DF2's lattice (a = 7.444, c = 5.105 Å), and is 7.7 Å thick, with its lowest 53% of atoms held and Si and Ti outermost. In rev-vdW-DF2 it had the lowest surface energy of 13 endings of 3 low-index faces that aren't polar, each in its smallest cell, at chemical potentials midway between those of the film's equilibria with its two neighbouring solids. It's a magnet in rev-vdW-DF2, with up to 0.3 μB on an atom, and the learned potentials that proposed its structures take no spin. In rev-vdW-DF2's tests of this slab with Cl, CO and an adatom, a finer k-mesh than the energies' moved an energy of adsorption by up to 0.005 eV (0.2%), and more held layers by 0.08 eV (3.8%), where the percentages are of those energies' mean size. The moments lie in the slab's held underside, and the calculated crystal has none. They vary by a few μB a cell with the method and the k-mesh, at little cost in energy. r²SCAN+rVV10 would make the clean slab a stronger magnet, and 10 meV an atom lower than without spin, but that state isn't used.", "method": "Plane-wave PAW DFT in our DFT code. rev-vdW-DF2 made the structures and vibrations, from starts that learned potentials proposed, and r²SCAN+rVV10, optB88-vdW and RPBE are single points on those structures. optB88-vdW is close kin to rev-vdW-DF2, so their agreement shows little, and RPBE has no dispersion, so it binds large fragments too weakly. A star marks what is adsorbed. Each fragment is alone in its cell on a clean face, where a film that grows is crowded and rough. Energies are electronic, with no zero-point energy unless they say so. The slab is Ti54Si36, with its lowest 48 atoms held, in a cell of 1.44 nm² by 22.5 Å, with a dipole correction. Its k-mesh is 2×2 shifted for structures and 3×3 shifted for energies, which are extrapolated from a Gaussian smearing of 0.2 eV. Each energy had a search for lower electronic states. rev-vdW-DF2's also tested for a magnet, and the other methods have spin only where it found one. Wavenumbers are with the slab held still, so by the reduced mass the stretch of a bond to one of its atoms is too low, by up to about half where that atom is much the lighter. Reactants and products are each at their lowest found, and apart, from runs that aren't among those timed here. Free molecules and solids were relaxed in rev-vdW-DF2 too, in cells and meshes of their own, and each method has one cutoff for them and the slab. Atoms count as bonded within 1.22 times the sum of their covalent radii plus 0.1 Å, and hollows of different stacking aren't told apart.", "search": "The learned potential PET-MAD began 18 scans and 40 guesses with the bonds half made, and refined the lowest, which it also tried at 24 other places. Another learned potential climbed from 32 copies of the lowest tops. DFT tried 2 of the lowest paths, and a lower one may exist. Moves between sites and conformers are taken to be faster than the step. One calculator jumped between all these structures, which is the likely cause of any warning on its trajectory's energy.", "known_errors": ["Against 15 barriers of small molecules on Ru, Rh, Ir and NiAl, derived from measurements (three are those of functionals that match molecular beams, one of them RPBE), the mean absolute error was 0.41 eV (46% of the mean size) in rev-vdW-DF2, 0.50 (55%) in r²SCAN+rVV10, 0.35 (39%) in optB88-vdW and 0.16 (18%) in RPBE. On average rev-vdW-DF2 put the 7 from the gas 0.56 eV (77%) too low, the 5 splittings on the surface 0.29 eV (31%) too low and the 3 recombinations 0.28 eV (22%) too high. In rev-vdW-DF2, 29 differences between them of over 0.2 eV (0.87 on average) were 58% off, and 86% had the right sign. So rev-vdW-DF2 missed our pass mark (0.2 eV and 25%, with differences under 50% off and 85% right in sign). RPBE met it. Trends between faces are barely tested. No measured case had a halogen, a precursor or a large ligand, or was on Mo or a silicide.", "A random 162 steps were searched again on PET-MAD alone, about three times as hard and from another seed. In rev-vdW-DF2 its top was over 0.1 eV lower (about 14% of a typical barrier) in 24, and that much higher in 11. Only 10 of the lower ones were converged saddles that lead to the products, and those were at most 0.5 eV lower.", "As a test of the program alone, VASP made r²SCAN+rVV10 single points on the same structures for 1099 steps of smaller fragments without spin. Its barriers differed from our DFT code's by a mean 0.004 eV (0.6% of their mean size), and by at most 0.03."], "outcome": "The top is a saddle that was converged on DFT's forces, with a negative curvature along its mode. DFT relaxations from its two sides gave the structures before and after it. Those could stop at 0.05 eV/Å, so either may be a shelf and no true minimum.", "top_above_the_reactants_eV": {"rev-vdW-DF2": 1.85, "r²SCAN+rVV10": 1.89, "optB88-vdW": 1.79, "RPBE": 1.82, "range": "0.10 eV, 5% of their mean size (0.10 eV without RPBE)"}, "top_above_the_free_molecule_eV": {"rev-vdW-DF2": -2.52, "r²SCAN+rVV10": -2.74, "optB88-vdW": -2.43, "RPBE": -1.67, "range": "1.07 eV, 46% of their mean size (0.31 eV without RPBE)", "signs": "agree"}, "reaction_energy_eV": {"rev-vdW-DF2": 0.47, "r²SCAN+rVV10": 0.4, "optB88-vdW": 0.41, "RPBE": 0.48, "range": "0.08 eV, 18% of their mean size (0.07 eV without RPBE)", "signs": "agree"}, "rates": {"about": "By transition-state theory, at kT/h over the highest in free energy of the top and the two sides, with no tunnelling, diffusion or count of equivalent paths. Where two fragments meet, a constant is per site, and is to be multiplied by both coverages. The adsorbate's atoms vibrate harmonically on a rigid slab, with imaginary modes and those under 50 cm⁻¹ raised to that, which understates the entropy of what is loosely bound.", "°C": [200, 300, 400], "forward": {"rev-vdW-DF2_zero_point_change_to_the_top_eV": -0.12, "rev-vdW-DF2_prefactor_over_the_top_at_300_°C_per_s": "1.8e+13", "log10_rate_constant_per_s": {"rev-vdW-DF2": [-5.4, -2.0, 0.3], "r²SCAN+rVV10": [-5.7, -2.3, 0.1], "optB88-vdW": [-4.7, -1.5, 0.8], "RPBE": [-5.0, -1.7, 0.6], "range": [1.0, 0.8, 0.7], "range_without_RPBE": [1.0, 0.8, 0.7]}}, "backward": {"rev-vdW-DF2_zero_point_change_to_the_top_eV": 0.02, "rev-vdW-DF2_prefactor_over_the_top_at_300_°C_per_s": "4.2e+12", "log10_rate_constant_per_s": {"rev-vdW-DF2": [-2.3, 0.3, 2.1], "r²SCAN+rVV10": [-3.4, -0.6, 1.4], "optB88-vdW": [-2.3, 0.3, 2.2], "RPBE": [-1.8, 0.7, 2.5], "range": [1.6, 1.3, 1.1], "range_without_RPBE": [1.1, 0.9, 0.8]}}, "from_the_gas": {"about": "Of an ideal gas that is trapped at every collision, and then either leaves or takes this step, on 15 sites a nm².", "collisions_per_site_and_s_at_10_Pa": [16000.0, 14000.0, 13000.0], "log10_chance_per_collision": {"rev-vdW-DF2": [0.0, 0.0, 0.0], "r²SCAN+rVV10": [0.0, 0.0, 0.0], "optB88-vdW": [0.0, 0.0, 0.0], "RPBE": [0.0, 0.0, 0.0], "range": [0.0, 0.0, 0.0], "range_without_RPBE": [0.0, 0.0, 0.0]}}}, "in_rev-vdW-DF2": {"apart": {"C2H2*": "C to 1 Si and 2 Ti; C to 3 Ti", "CH*": "C to 1 Si and 3 Ti"}, "along_the_path": {"before": {"eV_against_the_top_on_the_structures_mesh": -1.86, "parting_C1–C3_Å": 1.42, "bonded": "C to 3 Ti; C to 1 Si and 2 Ti"}, "top": {"eV_against_the_top_on_the_structures_mesh": 0.0, "parting_C1–C3_Å": 2.36, "bonded": "C to 1 Si and 2 Ti (×2)"}, "after": {"eV_against_the_top_on_the_structures_mesh": -0.04, "parting_C1–C3_Å": 2.64, "bonded": "C to 1 Si and 2 Ti (×2)"}}, "at_the_top": {"bonds_to_the_slab_Å": {"C1–Si(s)": [2.0], "C1–Ti(s)": [2.03, 2.1], "C3–Si(s)": [1.89], "C3–Ti(s)": [2.02, 2.15]}, "own_bonds_Å": {"C1–H2": 1.1, "C3–H4": 1.1}, "bader_charge_e": -2.53, "bader_charges_e": {"C1": -1.3, "H2": 0.05, "C3": -1.35, "H4": 0.06}, "work_function_eV": {"clean": 4.54, "with_it": 4.47}, "d_band_centre_of_the_bonded_atoms_when_clean_eV": 0.95, "moment_of_the_cell_μB": {"clean": 2.07, "with_it": 0.77}, "largest_move_of_a_slab_atom_Å": 0.25, "wavenumbers_cm-1": "199 231 408 416 466 471 535 601 752 807 2975 3027", "structure_Å": "C1 0.00 0.00 1.00; H2 -0.11 -0.04 2.09; C3 1.42 -1.88 1.15; H4 1.48 -1.83 2.25; Ti(s) -1.64 -0.14 -0.19; Ti(s) 1.78 -0.17 -0.10; Si(s) 0.08 1.75 0.03; Ti(s) 0.08 -2.71 -0.10; Si(s) 2.70 -2.55 -0.07"}}, "notes": ["No barrier was sought between the gas and its adsorbed state."], "doubts": ["Some of these results are doubtful; see the notes after them."], "notes_on_the_results": {"doubts": ["C2H2* has no spin in r²SCAN+rVV10, which would make the slab a stronger magnet. Its energy includes rev-vdW-DF2's change with spin less the clean slab's, of -0.01 eV.", "C2H2* had the program's warning on its electronic state: unconfirmed state.", "CH* has no spin in r²SCAN+rVV10, which would make the slab a stronger magnet. Its energy includes rev-vdW-DF2's change with spin less the clean slab's, of -0.02 eV.", "CH* had the program's warning on its electronic state: unconfirmed state.", "On a rigid slab the saddle has no imaginary mode, so its lowest one is left out of the rates.", "The top has no spin in r²SCAN+rVV10, which would make the slab a stronger magnet. Its energy includes rev-vdW-DF2's change with spin less the clean slab's, of -0.02 eV.", "The top had the program's warning on its electronic state: unconfirmed state."]}, "run_times": ["a search for a fragment's poses with the learned potential PET-MAD (94 atoms): 203 s on 16 vCPUs (AMD EPYC).", "a search for a step's saddles with the learned potential PET-MAD (94 atoms): 670 s on 16 vCPUs (Intel Xeon).", "rev-vdW-DF2 search for a saddle and its ends in our DFT code, with the learned potential PET-MAD choosing the steps (94 atoms): 3,632 s on 16 vCPUs (Intel Xeon).", "rev-vdW-DF2 relaxation of a slab in our DFT code (90 atoms): 360 s on 16 vCPUs (AMD EPYC).", "rev-vdW-DF2 single point on a slab in our DFT code, with a search for lower electronic states, 5 runs (90 to 94 atoms): 82 to 2,087 s each on 16 vCPUs (AMD EPYC, Intel Xeon).", "r²SCAN+rVV10 single point on a slab in our DFT code, with a search for lower electronic states, 2 runs (90 to 94 atoms): 187 to 329 s each on 16 vCPUs (AMD EPYC, Intel Xeon).", "optB88-vdW single point on a slab in our DFT code, with a search for lower electronic states, 2 runs (90 to 94 atoms): 1,603 to 4,398 s each on 16 vCPUs (Intel Xeon).", "RPBE single point on a slab in our DFT code, with a search for lower electronic states, 2 runs (90 to 94 atoms): 799 to 1,222 s each on 16 vCPUs (AMD EPYC, Intel Xeon).", "searches for saddles and their ends with a learned potential, and not DFT (94 atoms): 16 s on one shared H100.", "rev-vdW-DF2 force constants of an adsorbate by finite differences in our DFT code (94 atoms): 1,128 s on 16 vCPUs (Intel Xeon)."]}